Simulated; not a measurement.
{"formula": "LaMg2Pd2", "space_group": "I4/mmm", "property": "electric field gradients and quadrupole couplings", "method": {"name": "r²SCAN", "program": "our DFT code", "known_error": "In our tests on 74 crystals, 83 quadrupole couplings of various elements lay typically 10% from the measured ones, and within 25% four times in five, though small ones can be far off."}, "notes": ["The gradients are for atoms at rest. Vzz is the tensor's principal value of largest size. A coupling is the size of eQVzz/h, for the isotope's tabulated quadrupole moment Q (Stone, IAEA, INDC(NDS)-0833, 2021).", "The gradient at Pd is what is left of large parts that cancel. In our repeats of gradients over 0.3 × 10²¹ V/m² that passed our other checks, our DFT code's and VASP's sizes differed by over a quarter at 3 of 36 sites of Pd and 12 of 55 of Pt."], "caution": "Some of these results are doubtful; see the notes after them.", "structure": {"cell": {"a": 4.167, "c": 12.376}, "sites": [["La", "2a", 0, 0, 0], ["Mg", "4d", 0, 0.5, 0.25], ["Pd", "4e", 0, 0, 0.3899]], "relaxed_in": "r²SCAN", "starting_structure": "a calculated one from the Alexandria database"}, "values": {"sites": {"La": {"Vzz_1e21_V_per_m2": 6.24, "asymmetry": 0.0, "Vzz_axis": "along c", "isotope": "139La", "quadrupole_coupling_size_MHz": 31.1, "highest_NQR_line_MHz": 6.66}, "Mg": {"Vzz_1e21_V_per_m2": -0.14, "asymmetry": 0.0, "isotope": "25Mg", "quadrupole_coupling_size_MHz": 0.697, "highest_NQR_line_MHz": 0.209}, "Pd": {"Vzz_1e21_V_per_m2": -7.86, "asymmetry": 0.0, "isotope": "105Pd", "quadrupole_coupling_size_MHz": 125, "highest_NQR_line_MHz": 37.6}}}, "ground_state": {"method": "r²SCAN", "program": "our DFT code", "energy_above_hull_meV_per_atom": 19, "magnetic_order": "none"}, "notes_on_the_results": {"notes": ["At Mg and Pd, a coarser mesh of k-points may change the gradient by up to a quarter, or by 0.04 × 10²¹ V/m² where it is small."]}, "run_times": {"this_property": ["Our DFT code, r²SCAN single point with electric field gradients, 2 runs (5 atoms): 14 s (1,728 k-points) and 23 s (4,000 k-points) on 4 vCPUs (AMD EPYC)."]}}